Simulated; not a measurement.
{"formula": "Rb4PbU3O12", "space_group": "Im-3m", "property": "Bader charges", "method": {"name": "r²SCAN, with Bader's analysis of the density", "program": "our DFT code", "known_error": "In our tests on over 100 crystals, our DFT code's and VASP's mean charges of an element differed by 0.01 e in the median, and by about 0.3 e at most, in perchlorates, where our DFT code's match a calculation with all the electrons."}, "notes": ["Sites are numbered by element in the order of the structure's list, and are given only where an element's atoms differ by 0.05 e or more.", "A Bader charge is not an oxidation state: in a salt it's usually smaller, and in an alloy it also counts how the atoms share the space.", "Our own script averages the atoms' charges, and gives any maximum of the density on a bond between two like atoms of a non-metal or metalloid to those atoms.", "The values leave out spin–orbit coupling.", "The remaining notes are on the crystal's structure and ground state.", "Where empty 5f levels set the gap, that in r²SCAN can be far narrower than a hybrid functional's, and we haven't tested it against measurement.", "With spin–orbit coupling a gap in r²SCAN is usually too narrow, so it needn't be nearer the real one than the gap without."], "structure": {"cell": {"a": 8.787}, "sites": [["Rb", "8c", 0.25, 0.25, 0.25], ["Pb", "2a", 0, 0, 0], ["U", "6b", 0, 0.5, 0.5], ["O", "12d", 0.25, 0, 0.5], ["O", "12e", 0.2806, 0, 0]], "relaxed_in": "r²SCAN", "starting_structure": "a calculated one from the Alexandria database"}, "values": {"mean_charges_e": {"Rb": 0.86, "Pb": 1.48, "U": 2.97, "O": -1.15}, "charges_of_unlike_sites_e": {"O1": -1.19, "O2": -1.11}, "mean_basin_volumes_Å3": {"Rb": 23.3, "Pb": 20.3, "U": 14.4, "O": 15.2}}, "ground_state": {"method": "r²SCAN", "program": "our DFT code", "energy_above_hull_meV_per_atom": 0, "magnetic_order": "none"}, "run_times": {"this_property": ["Our DFT code, r²SCAN single point with Bader charges (20 atoms, 5×5×5 k-mesh): 33 s on 4 vCPUs (Intel Xeon)."]}}